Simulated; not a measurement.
{"formula": "Tl", "space_group": "P6_3/mmc", "property": "relaxed structure and ground state", "method": {"name": "r²SCAN", "program": "VASP 6.6.1", "in_general": "The crystal is relaxed with density functional theory in VASP, a plane-wave PAW code, using r²SCAN, a meta-GGA functional, with spin. DFT starts from a learned potential's guess (PET-MAD or PET-OMat) where that lies near the starting structure, and from the starting structure too where the guess goes far. A few collinear magnetic orders are tried wherever a moment survives, and the relaxation keeps the starting symmetry unless such an order lowers it. All this is at 0 K, for perfectly ordered crystals, without zero-point energy, spin–orbit coupling, a Hubbard U or long-range dispersion forces. VASP gives the energies, forces and stresses, and our own optimiser moves the atoms and the cell, with the stress corrected for the finite cutoff."}, "structure": {"cell": {"a": 3.535, "c": 5.563}, "sites": [["Tl", "2c", "1/3", "2/3", 0.25]], "relaxed_in": "r²SCAN", "starting_structure": "a measured one from the Crystallography Open Database", "before_relaxation": {"space_group": "P6_3/mmc", "cell": {"a": 3.456, "c": 5.525}, "sites": [["Tl", "2c", "1/3", "2/3", 0.25]]}}, "values": {"volume_Å3_per_atom": 30.1, "density_g_per_cm3": 11.28, "formation_energy_eV_per_atom": -0.003, "cohesive_energy_eV_per_atom": 2.08, "band_gap_eV": 0.0, "magnetic_order": "none"}, "measured": ["Measured at 297 K: a = 3.456 Å and c = 5.525 Å (Wyckoff, Crystal Structures, volume 1, 1963; COD 9008519). The relaxed volume is 5.3% larger."], "notes_on_the_results": {"notes": ["Relaxed Tl: space group P6_3/mmc, 2 atoms in the primitive cell, 30.10 Å³ per atom, 11.28 g/cm³", "Neighbours: Tl has 12 Tl (6 at 3.45 and 6 at 3.53 Å) [anticuboctahedron].", "Formation energy: −0.003 eV per atom, from hcp Tl (space group P6_3/mmc).", "Magnetism: no moments survive from a start with parallel spins.", "Band gap (r²SCAN): none, so it is a metal. The density of states at the Fermi level, averaged over about 0.1 eV, is 0.40 per eV per atom."]}, "run_times": {"this_calculation": ["VASP, r²SCAN single point (2 atoms, 108 k-points, spin-polarised, light settings): 29 s on 4 vCPUs (AMD EPYC).", "The learned potential PET-OMat, finite-difference Hessian to precondition DFT's relaxation, 2 runs (2 atoms): 9 to 12 s each on 4 vCPUs (AMD EPYC).", "VASP, r²SCAN relaxation (2 atoms, 1,008 k-points, 5 steps): 4.3 min on 4 vCPUs (AMD EPYC).", "VASP, r²SCAN relaxation (2 atoms, 2,250 k-points, 5 steps): 3.2 min on 16 vCPUs (AMD EPYC).", "VASP, r²SCAN single point with band energies (2 atoms, 847 k-points, bands at 174 k-points): 1.8 min on 4 vCPUs (AMD EPYC).", "Together these used 79 vCPU-minutes."]}}